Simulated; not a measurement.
{"formula": "Cs2H6TeO6Cl2", "space_group": "P2_1/c", "property": "refractive index and optical absorption", "method": {"name": "r²SCAN by independent particles, moved to HSE06's gap, without excitons, local fields, phonons or spin–orbit coupling", "program": "dft", "known_error": "In our tests on 54 crystals with direct gaps over 1.2 eV, it missed the refractive index measured below the gap by 3% on average, while Abbe numbers were about a quarter too high, and absorption near the edge was often only half the measured."}, "notes": ["If p, d or f levels of Te form a band edge, spin–orbit coupling mixes them, which can brighten a weak or forbidden transition, though not one that parity forbids, and can shrink the spread between polarisations.", "The remaining notes are on the crystal's structure and ground state.", "The gap in r²SCAN is typically 20 to 30% too narrow, by our tests."], "structure": {"cell": {"a": 6.282, "b": 11.191, "c": 7.923, "beta": 107.83}, "sites": [["Cs", "4e", 0.2417, 0.1301, 0.5577], ["H", "4e", 0.1556, 0.6429, 0.3315], ["H", "4e", 0.2188, 0.6534, 0.6999], ["H", "4e", 0.3821, 0.0795, 0.0744], ["Te", "2a", 0, 0, 0], ["Cl", "4e", 0.3774, 0.6692, 0.1877], ["O", "4e", 0.0168, 0.6406, 0.3654], ["O", "4e", 0.1733, 0.5723, 0.7213], ["O", "4e", 0.2643, 0.0674, 0.9613]], "relaxed_in": "r²SCAN", "starting_structure": "a measured one from the Crystallography Open Database"}, "values": {"refractive_index_at_long_wavelengths": 1.63, "electronic_permittivity": 2.65, "refractive_index_at_589_nm": 1.65, "refractive_index_at_589_nm_by_polarisation": {"at 49° from c": 1.64, "along b": 1.65, "at 31° from a": 1.65}, "birefringence_at_long_wavelengths": 0.011, "birefringence_at_589_nm": 0.011, "abbe_number": 51, "onset_of_direct_absorption_at_1_per_μm_eV": 5.26, "onset_above_band_gap_eV": 0.05, "onset_of_direct_absorption_at_10_per_μm_eV": 5.7, "direct_absorption_at_589_nm_per_μm": 0, "efficiency_of_an_ideal_solar_cell_0.5_μm_thick_by_direct_absorption_percent": 0.0}, "ground_state": {"method": "r²SCAN", "program": "dft", "energy_above_hull_meV_per_atom": 0, "magnetic_order": "none"}, "notes_on_the_results": {"notes": ["Every transition is moved up by 0.92 eV, which makes the least direct gap 5.22 eV, as in HSE06. That is also its band gap, to within 0.02 eV.", "The transition across r²SCAN's least direct gap, at Γ, is weak: its Kane energy 2|p|²/m is 0.73 eV, as a mean over polarisations. That is summed over the 2 transitions within about 0.03 eV of the lowest. The first transition at that point whose mean Kane energy is 1 eV or more lies 2.74 eV higher.", "Some polarisation reaches 1 per μm at 5.22 eV, and at 5.47 eV all of them do, a spread of 0.25 eV. The first polarisation lies at 5° from c and the last nearly perpendicular to the bc plane, 88° apart.", "Up to 12 eV, the mean ε₂, smoothed, has 5 peaks, of which the lowest in energy and the most prominent are 0.95 at 5.9 eV, 0.86 at 7.0 eV, 2.6 at 8.6 eV and 3.0 at 10.0 eV.", "The onsets share the error of HSE06's gap. In our tests on crystals other than halides to which it gave 4 to 6 eV, HSE06 missed 14 measured band gaps by 0.4 eV on average, nearly always too narrow, and 28 edges of absorption by as much, either way."]}, "run_times": {"this_property": ["HSE06 single point with band energies (34 atoms, 12 k-points, bands at 7 k-points): 45 s on 16 vCPUs (AMD EPYC).", "r²SCAN single point with independent-particle optics, 2 runs (34 atoms, 40 k-points): 18 s (1 k-point for the optics, 62 empty bands) and 5.5 min (110 empty bands) on 16 vCPUs (AMD EPYC).", "Together these used 1.7 vCPU-hours."]}}